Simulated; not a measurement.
{"formula": "Ba2IrO3", "space_group": "Immm", "property": "Bader charges", "method": {"name": "r²SCAN, with Bader's analysis of the density", "program": "our DFT code", "known_error": "In our tests on over 100 crystals, our DFT code's and VASP's mean charges of an element differed by 0.01 e in the median, and by about 0.3 e at most, in perchlorates, where our DFT code's match a calculation with all the electrons."}, "notes": ["Sites are numbered by element in the order of the structure's list, and are given only where an element's atoms differ by 0.05 e or more.", "A Bader charge is not an oxidation state: in a salt it's usually smaller, and in an alloy it also counts how the atoms share the space.", "Our own script averages the atoms' charges, and gives any maximum of the density on a bond between two like atoms of a non-metal or metalloid to those atoms.", "Electrons between the atoms, as in an electride, count as an atom's unless the density has a maximum there.", "The values leave out spin–orbit coupling."], "values": {"mean_charges_e": {"Ba": 1.49, "Ir": 0.76, "O": -1.25}, "charges_of_unlike_sites_e": {"O1": -1.13, "O2": -1.31}, "mean_basin_volumes_Å3": {"Ba": 23.2, "Ir": 19.0, "O": 13.1}}, "structure": {"cell": {"a": 3.887, "b": 4.021, "c": 13.399}, "sites": [["Ba", "4i", 0, 0, 0.3537], ["Ir", "2a", 0, 0, 0], ["O", "2b", 0, 0.5, 0.5], ["O", "4i", 0, 0, 0.1557]], "relaxed_in": "r²SCAN", "starting_structure": "a calculated one from the Alexandria database"}, "ground_state": {"method": "r²SCAN", "program": "our DFT code", "energy_above_hull_meV_per_atom": 63, "magnetic_order": "none"}, "notes_on_the_results": {"notes": ["The remaining notes are on the crystal's structure and ground state.", "Spin–orbit coupling takes the ground state's density of states at the Fermi level from 0.27 to 0.34 per eV per atom."]}, "run_times": {"this_property": ["Our DFT code, r²SCAN single point with Bader charges (6 atoms, 960 k-points): 22 s on 4 vCPUs (AMD EPYC)."]}}